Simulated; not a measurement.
{"formula": "HfNi5P", "space_group": "P4/mmm", "property": "optical response and colour of a metal", "method": {"name": "r²SCAN", "program": "dft", "known_error": "In our tests on 21 metals, its reflectance near 633 nm missed the measured one by 4 percentage points in the median, but by 19 to 28 in copper, TiN and AuAl₂, and in an earlier test by 38 in VN."}, "notes": ["The spectrum is that of independent particles, without local fields or spin–orbit coupling. The free electrons' damping isn't calculated, but taken as 0.1 eV. The transitions between bands are smeared by 0.1 eV, and their lifetimes, which would smooth peaks and dips, are left out.", "A reflectance is a flat surface's at normal incidence, and the colour is that of its mirror reflection in daylight. They and ε are means over polarisations. The film is free-standing and has that mean ε, and the sunlight is AM1.5G. The sphere is far smaller than the wavelength, and a value for a range is a mean over photon energy.", "The lowest plasmon is taken as the first energy at which ε₁ rises through zero with an ε₂ under 2, or under 5 if that zero is sharp. The strongest peak of energy loss can lie far higher. Over 8 eV ε₁ often grazes zero, so the plasmon can be many eV wide, and another zero could have counted. Its energy hasn't been tested against measurement."], "values": {"unscreened_plasma_energy_of_free_electrons_eV": 2.68, "least_unscreened_plasma_energy_over_polarisations_eV": 2.58, "polarisation_of_plasmon_and_onset": "none, as they are those of the mean ε", "lowest_plasmon_eV": 18.32, "interband_onset_eV": null, "reflectance_percent": {"450 nm": 53, "550 nm": 58, "633 nm": 56, "650 nm": 56}, "permittivity_at_633_nm": {"ε1": 5.5, "ε2": 26}, "interband_ε2": {"0.5 eV": 29, "0.75 eV": 31, "1 eV": 37, "1.25 eV": 35, "1.5 eV": 31, "2 eV": 26, "3 eV": 17, "5 eV": 10}, "colour_CIELAB": {"L*": 80, "a*": -3, "b*": 3, "C*": 4}, "sunlight_absorbed_by_an_opaque_piece_percent": 43, "daylight_through_a_10_nm_film_percent": 16, "width_of_hyperbolic_range_eV": 0.0, "absorption_of_a_small_sphere_in_water_um2_per_um3": {"400 to 700 nm": 12, "700 to 1350 nm": 3.4}, "mean_interband_ε2_from_800_to_2500_nm": 34}, "structure": {"cell": {"a": 3.664, "c": 6.384}, "sites": [["Hf", "1a", 0, 0, 0], ["Ni", "1c", 0.5, 0.5, 0], ["Ni", "4i", 0, 0.5, 0.2974], ["P", "1d", 0.5, 0.5, 0.5]], "relaxed_in": "r²SCAN", "starting_structure": "a calculated one from the Alexandria database"}, "ground_state": {"method": "r²SCAN", "program": "dft", "energy_above_hull_meV_per_atom": 46, "magnetic_order": "none"}, "notes_on_the_results": {"notes": ["The free electrons' plasma energy is 2.68 eV (2.7 across c and 2.6 along c). The mean ε₁ first rises through zero at 0.37 eV, but with an ε₂ of 40 that is too damped to count as a plasmon. The lowest zero that is sharp, or has little loss, is the plasmon at 18.32 eV.", "Up to 8 eV, the mean ε₂ of the transitions between bands has a local peak of 37 at 1.1 eV. It is already over 1 at 0.3 eV, the lowest energy that is looked at, so no onset is given. A clear window, in which it stays under 1 just above the plasmon, is looked for only where the plasmon lies under 5 eV.", "The absorption of a small sphere of it in water has no strong, clear peak between 0.5 and 5 eV, but rises to 49 μm² per μm³ by 5 eV. The sphere's plasmon needs ε₁ near −3.5 and a small ε₂.", "From 3.88 eV to 4.63 eV, ε₁ is negative for one polarisation and positive for another, and that is the widest of several such stretches. But to count as hyperbolic it has to be larger in size than ε₂ in both, and no such range is 0.05 eV wide. Within that stretch it comes nearest at 4.45 eV, where ε is −1.4 + 14i across c and 1.1 + 11i along c."]}, "run_times": {"this_property": ["r²SCAN single point with independent-particle optics (7 atoms, 720 k-points, 180-point k-mesh for the optics, 120 bands, k·p interpolation between the k-points): 80 s on 4 vCPUs (AMD EPYC)."]}}